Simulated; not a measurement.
{"formula": "YMnAl2", "space_group": "Cmcm", "property": "electric field gradients and quadrupole couplings", "method": {"name": "r²SCAN", "program": "dft", "known_error": "In our tests on 74 crystals, none a known magnet or with a U, 83 quadrupole couplings lay typically 10% from the measured ones, but small ones can be far off, and in four salts with nearly degenerate d orbitals Fe's Mössbauer splittings were mostly 1.6 to 3 times too large."}, "notes": ["The gradients are for atoms at rest. Vzz is the tensor's principal value of largest size. A coupling is the size of eQVzz/h, for the isotope's tabulated quadrupole moment Q (Stone, IAEA, INDC(NDS)-0833, 2021).", "The gradients are those of the magnetic state, whose order, uneven filling of the orbitals or slight distortion can give a site a gradient or an asymmetry that the structure's symmetry forbids. Where it makes a site's atoms differ, the largest is given. An NQR line leaves out the hyperfine field of that order, which would split it.", "The remaining notes are on the crystal's structure and ground state.", "r²SCAN can give a metal moments that are too large, or that the real one lacks, and can choose the wrong order."], "caution": "Some of these results are doubtful; see the notes after them.", "structure": {"cell": {"a": 4.357, "b": 10.493, "c": 6.77}, "sites": [["Y", "4c", 0, 0.0746, 0.25], ["Mn", "4c", 0, 0.7918, 0.25], ["Al", "8f", 0, 0.3657, 0.0568]], "relaxed_in": "r²SCAN", "starting_structure": "a calculated one from the Alexandria database"}, "values": {"sites": {"Y": {"Vzz_1e21_V_per_m2": -2.9, "asymmetry": 0.37}, "Mn": {"Vzz_1e21_V_per_m2": 2.31, "asymmetry": 0.9, "isotope": "55Mn", "quadrupole_coupling_size_MHz": 18.4, "highest_NQR_line_MHz": 4.96}, "Al": {"Vzz_1e21_V_per_m2": 1.86, "asymmetry": 0.09, "Vzz_axis": "along b", "isotope": "27Al", "quadrupole_coupling_size_MHz": 6.58, "highest_NQR_line_MHz": 1.97}}}, "ground_state": {"method": "r²SCAN", "program": "dft", "energy_above_hull_meV_per_atom": 49, "magnetic_order": "ferromagnetic"}, "notes_on_the_results": {"notes": ["Among the atoms of Al, Vzz lies along 2 different directions.", "By Löwdin's projections, Al's p orbital along the axis of Vzz holds 0.77 electrons, and the two across it 0.88 each on average. These counts move charge from anions to cations, so they compare only between sites with like neighbours, and to about 0.03 electron. In our tests an imbalance of under 0.2 electron followed the gradient poorly.", "At Y and Mn, a coarser mesh of k-points may change the gradient by up to a quarter, or by 0.04 × 10²¹ V/m² where it is small.", "Where the asymmetry is near 1, Vzz's sign and axis say little."]}, "run_times": {"this_property": ["r²SCAN single point with electric field gradients, 2 runs (8 atoms, spin-polarised): 23 s (1,344 k-points) and 25 s (2,700 k-points) on 16 vCPUs (AMD EPYC).", "r²SCAN single point (8 atoms, 576 k-points, spin-polarised): 19 s on 16 vCPUs (AMD EPYC).", "Together these used 18 vCPU-minutes."]}}